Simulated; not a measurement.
{"formula": "Ta6ReTc", "space_group": "I4/mmm", "property": "electric field gradients and quadrupole couplings", "method": {"name": "r²SCAN", "program": "dft", "known_error": "In our tests on 74 crystals, 83 quadrupole couplings of various elements lay typically 10% from the measured ones, and within 25% four times in five, though small ones can be far off."}, "notes": ["The gradients are for atoms at rest. Vzz is the tensor's principal value of largest size. A coupling is the size of eQVzz/h, for the isotope's tabulated quadrupole moment Q (Stone, IAEA, INDC(NDS)-0833, 2021). A site's number counts its element's sites in the structure's order. The gradients are calculated with harder PAW data than usual, which can change the gradients at elements other than Re by about a tenth.", "Spin–orbit coupling is left out, which can move the gradients at and beside Ta and Re. In our tests it moved some heavy elements' by next to nothing, and Bi's in Bi₂Se₃ by over half."], "caution": "Some of these results are doubtful; see the notes after them.", "values": {"sites": {"Ta1": {"Vzz_1e21_V_per_m2": 10.6, "asymmetry": 0.0, "isotope": "181Ta", "quadrupole_coupling_size_MHz": 816, "highest_NQR_line_MHz": 175}, "Ta2": {"Vzz_1e21_V_per_m2": -3.61, "asymmetry": 0.29, "isotope": "181Ta", "quadrupole_coupling_size_MHz": 276, "highest_NQR_line_MHz": 58.7}, "Re": {"Vzz_1e21_V_per_m2": -10.2, "asymmetry": 0.0, "Vzz_axis": "along c", "isotope": "187Re", "quadrupole_coupling_size_MHz": 479, "highest_NQR_line_MHz": 144}, "Tc": {"Vzz_1e21_V_per_m2": -3.48, "asymmetry": 0.0, "isotope": "99Tc", "quadrupole_coupling_size_MHz": 10.8, "highest_NQR_line_MHz": 1.81}}}, "structure": {"cell": {"a": 4.532, "c": 13.25}, "sites": [["Ta", "4e", 0, 0, 0.2493], ["Ta", "8g", 0, 0.5, 0.1187], ["Re", "2a", 0, 0, 0], ["Tc", "2b", 0, 0, 0.5]], "relaxed_in": "r²SCAN", "starting_structure": "a calculated one from the Alexandria database"}, "ground_state": {"method": "r²SCAN", "program": "dft", "energy_above_hull_meV_per_atom": 17, "magnetic_order": "none"}, "notes_on_the_results": {"notes": ["By Löwdin's projections, Re's d orbitals hold 6.06 electrons, and dxy + dx²−y² − (dxz + dyz)/2 − dz² is −0.01, with z along the axis of Vzz. These counts move charge from anions to cations, so they compare only between sites with like neighbours, and to about 0.03 electron. A positive imbalance makes Vzz more positive, but uneven p orbitals, which aren't counted, often outweigh it.", "At Ta1, Ta2 and Tc, a coarser mesh of k-points may change the gradient by up to a quarter, or by 0.04 × 10²¹ V/m² where it is small."]}, "run_times": {"this_property": ["r²SCAN single point with electric field gradients (8 atoms, 3,087 k-points, 800 eV cutoff): 64 s on 16 vCPUs (Intel Xeon).", "r²SCAN single point with electric field gradients (8 atoms, 1,600 k-points, 800 eV cutoff): 2.3 min on 4 vCPUs (Intel Xeon).", "r²SCAN single point (8 atoms, 800 k-points): 23 s on 4 vCPUs (Intel Xeon).", "Together these used 28 vCPU-minutes."]}}